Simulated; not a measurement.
{"what": "the Si 2p XPS line, atom by atom", "series": ["the Si 2p line in this stack, by the atom's bonds and depth, with typical atoms of the commonest and the most unlike bondings", "the core lines of amorphous HfO₂ on amorphous SiO₂ and of stacks of the same bonding, by the share of Zr among Hf and Zr"], "stack": "amorphous ZrO₂ on amorphous SiO₂", "model": "The clean cell has 225 atoms and is 11.0 × 11.0 Å in the plane. It repeats 12 Å of amorphous ZrO₂ and 12 Å of amorphous SiO₂, with no vacuum. The periodic stack has 12 Å of amorphous ZrO₂ and 12 Å of amorphous SiO₂, with two abrupt interfaces and no hydrogen. Both glasses were melted and quenched together, with walls to keep their cations from mixing, on the learned potential NEP89, and then annealed on the learned potential PET-MAD, while a restraint kept the layers from polarising along the normal. This one was chosen from 12 that r²SCAN relaxed, by their energies, gaps, built-in fields and odd coordinations. It was made with Hf, of which Zr then replaced all. r²SCAN aged it by keeping whichever of 483 local disturbances lowered it, and relaxed its atoms and its period at a fixed area. It is one model of many possible local structures.", "method": "XPS binding energies by ΔSCF in VASP 6.6.1, with plane waves to 420 eV and PAW potentials, in the screened hybrid HSE06, the meta-GGA r²SCAN and the GGA PBEsol, each self-consistent. A binding energy is the total energy with one core electron taken from one atom, less the ground state's, with the atoms held. The valence electrons relax about the hole. The hole is spherical and has no spin, and the other core electrons are frozen, so there are no multiplets, spin–orbit splittings, satellites or widths. The structures were relaxed beforehand in our DFT code's HSE06. The runs have the one k-point (¼, ¼, ¼). The electron leaves the cell, and the hole's periodic images are removed by this study's own solution of Komsa and Pasquarello's model, with the layers' calculated optical permittivities. That leaves a lone hole at its nearest interface, with the thick layer on each side going on for ever, and with any layer of under 8.5 Å between them as it is. No layer has free carriers. The PAW files are O, Si_GW and Zr_sv. VASP's warning from BRMIX comes once, as a charged cell's run starts from neutral atoms' densities, and is harmless there. Where mixing didn't settle, a run went on by direct minimisation, and any error from FEXCP is that first try's.", "known_errors": "Against measurements, this study's HSE06 values (r²SCAN's at metals) were off on average by 0.32 eV (28.4%) in 55 shifts of atoms at interfaces or defects (with the right sign in 50 of the 51 of 0.3 eV or more), 0.33 eV (12.1%) in 16 shifts between layers (with the right sign in 16 of the 16 of 0.3 eV or more) and 0.42 eV (42% of a typical shift of 1 eV) in 38 lines counted from another element's or from a metal's Fermi level. Our marks are 25% with nine right signs in ten for each of the first two groups, and 0.5 eV for the third. By those, the first misses. Without GeO₂'s values, whose miss led us to change Ge's PAW file, the first group was 0.29 eV (26.6%) off, and the first misses. 49 more measured values have no calculated one. A measured peak's assignment to a bonding is itself often inferred, and some were measured on another shell, as Ga's and Ge's 3d. Of the shifts in the first two groups, Si's 36 were 0.20 eV (10.8%) off. As a test of the frozen core, HSE06's shifts between gas molecules were set against all-electron ΔSCF in PySCF: Si 2p was, on average over 5 shifts, 0.26 eV (12%) too large. In r²SCAN, a cell of twice the area moved six shifts in three clean stacks by up to 0.04 eV (4% of a shift of 1 eV), and a 4 × 4 mesh of k-points by up to 0.01. A shift between two layers includes this model's interface dipole. Its error can only be judged from the band offsets, which have the functional's own error too.", "conventions": "A shift is positive where the binding energy is higher, and counts from a layer's mean line in the clean stack: Si 2p from that of the amorphous SiO₂. A mean line is that of the layer's regular inner atoms, with their mean initial state and the mean screening of up to three of them. A shift's initial-state part is that of the core's Kohn–Sham level in the ground state, and its final-state part is the rest, which comes from how the hole is screened. Each binding energy is calculated as a difference from the same line in a gas, and put on an absolute scale by the measured Si 2p at 107.3 eV in SiH₄ (as given in Ozaki, arXiv:1607.05544, 2016). A shift uses no measured value. The valence edge of amorphous ZrO₂ is its bulk's, at the layer's middle in the clean stack, in each functional's own bands, and a crystal's includes spin–orbit coupling. Its distance from this cell's last filled level is our DFT code's, with r²SCAN's for PBEsol. A measurement from the Fermi level is higher by that level's height over the edge. An IAO charge is an atom's charge in our DFT code's intrinsic atomic orbitals, in HSE06, without the hole. Atoms keep their numbers in the clean stack. A depth counts from the plane that divides two layers, which an interface's own atoms can lie on either side of. Interface 1 is amorphous ZrO₂ under amorphous SiO₂. Interface 2 is amorphous ZrO₂ over amorphous SiO₂.", "mean_lines": [{"line": "Si 2p", "layer": "amorphous SiO₂", "inner_atoms": 16, "of_which_a_hole_counts_in_the_mean": 3, "shift_eV": "the zero", "Si 2p binding energy from the valence edge of amorphous ZrO₂, eV": {"HSE06": 100.13, "r²SCAN": 100.83, "PBEsol": 100.92}, "standard_deviation_of_their_initial_state_shifts_in_PBEsol_eV": 0.19, "slope_of_the_layer's_initial_state_shifts_along_z_in_PBEsol_eV_per_nm": -0.13, "part of the line that is screening by the other layers, in the continuum model, eV": -0.12}], "atoms_with_a_hole": [{"atom": "Si152", "place": "5.3 Å into the amorphous SiO₂ from interface 1", "bonds_angstrom": {"O68": 1.62, "O200": 1.626, "O110": 1.627, "O174": 1.635}, "iao_charge": 1.84, "Si 2p shift, eV": {"HSE06": 0.17, "r²SCAN": 0.17, "PBEsol": 0.16}, "parts_of_PBEsol's_shift_eV": {"initial_state": 0.17, "final_state": -0.01}}, {"atom": "Si123", "place": "5.8 Å into the amorphous SiO₂ from interface 2", "bonds_angstrom": {"O66": 1.571, "O111": 1.616, "O93": 1.62, "O201": 1.62}, "iao_charge": 1.84, "Si 2p shift, eV": {"HSE06": -0.17, "r²SCAN": -0.17, "PBEsol": -0.18}, "parts_of_PBEsol's_shift_eV": {"initial_state": -0.2, "final_state": 0.02}}, {"atom": "Si147", "place": "5.3 Å into the amorphous SiO₂ from interface 2", "bonds_angstrom": {"O158": 1.58, "O156": 1.627, "O87": 1.631, "O166": 1.636}, "iao_charge": 1.85, "Si 2p shift, eV": {"HSE06": 0.0, "r²SCAN": 0.0, "PBEsol": 0.0}, "parts_of_PBEsol's_shift_eV": {"initial_state": 0.0, "final_state": 0.0}}, {"atom": "Si145", "place": "0.2 Å into the amorphous ZrO₂ from interface 2", "bonds_angstrom": {"O74": 1.631, "O205": 1.638, "O178": 1.64, "O54": 1.648}, "iao_charge": 1.75, "Si 2p shift, eV": {"HSE06": -0.32, "r²SCAN": -0.37, "PBEsol": -0.39}, "parts_of_PBEsol's_shift_eV": {"initial_state": 0.09, "final_state": -0.48}}], "agreement_of_the_functionals_on_those_shifts": {"margin": 0.1, "all methods": {"on_each_atom's_sign": {"agree": 3, "disagree": 0, "too_close_to_tell": 1}, "on_each_pair's_order": {"agree": 6, "disagree": 0}}, "r²SCAN against HSE06": {"on_each_atom's_sign": {"agree": 3, "disagree": 0, "too_close_to_tell": 1}, "on_each_pair's_order": {"agree": 6, "disagree": 0}, "mean_difference": -0.0125, "mean_absolute_difference_as_percent_of_the_mean_size": 7.6, "mean_absolute_difference_in_changes_between_atoms_as_percent_of_their_mean_size": 9.1}, "PBEsol against HSE06": {"on_each_atom's_sign": {"agree": 3, "disagree": 0, "too_close_to_tell": 1}, "on_each_pair's_order": {"agree": 6, "disagree": 0}, "mean_difference": -0.0225, "mean_absolute_difference_as_percent_of_the_mean_size": 13.6, "mean_absolute_difference_in_changes_between_atoms_as_percent_of_their_mean_size": 12.8}}, "PBEsol's initial-state shifts of all the Si atoms, with no hole": [{"layer": "amorphous SiO₂", "bonded_to": "four O", "atoms": 35, "mean_eV": -0.03, "range_eV": [-0.56, 0.47]}], "median minutes for one hole on 32 CPUs, with each functional starting from the last one's orbitals": {"PBEsol": 3.8, "r²SCAN": 4.6, "HSE06": 22.6}, "run_times": ["single points of the ground state in VASP, in PBEsol, then r²SCAN, then HSE06 (225 atoms): 1,690 s on 32 vCPUs (Intel Xeon).", "single points with a core hole in VASP, in PBEsol, then r²SCAN, then HSE06, 4 runs (225 atoms): 1,587 to 2,043 s each on 32 vCPUs (AMD EPYC)."]}